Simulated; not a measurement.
{"formula": "Pt2InS3", "space_group": "P-3m1", "property": "optical response and colour of a metal", "method": {"name": "r²SCAN", "program": "our DFT code", "known_error": "In our tests on 21 metals, its reflectance near 633 nm missed the measured one by 4 percentage points in the median, but by 19 to 28 in copper, TiN and AuAl₂, and in an earlier test by 38 in VN."}, "notes": ["The spectrum is that of independent particles, without local fields or spin–orbit coupling. The free electrons' damping isn't calculated, but taken as 0.1 eV. The transitions between bands are smeared by 0.1 eV, and their lifetimes, which would smooth peaks and dips, are left out.", "A reflectance is a flat surface's at normal incidence, and the colour is that of its mirror reflection in daylight. They and ε are means over polarisations. The film is free-standing and has that mean ε, and the sunlight is AM1.5G. The sphere is far smaller than the wavelength, and a value for a range is a mean over photon energy. The dip is the lowest clear local minimum from 390 to 750 nm, and its place is only rough.", "The lowest plasmon is taken as the first energy at which ε₁ rises through zero with an ε₂ under 2, or under 5 if that zero is sharp. The strongest peak of energy loss can lie far higher. Over 8 eV ε₁ often grazes zero, so the plasmon can be many eV wide, and another zero could have counted. Its energy hasn't been tested against measurement."], "structure": {"cell": {"a": 7.231, "c": 5.167}, "sites": [["Pt", "1a", 0, 0, 0], ["Pt", "3e", 0.5, 0, 0], ["In", "2d", "1/3", "2/3", 0.377], ["S", "6i", 0.1727, 0.8273, 0.7728]], "relaxed_in": "r²SCAN", "starting_structure": "a calculated one, made by putting other elements into a structure from the Materials Project or the Crystallography Open Database and relaxing it with the learned potential PET-OMat"}, "values": {"unscreened_plasma_energy_of_free_electrons_eV": 2.52, "least_unscreened_plasma_energy_over_polarisations_eV": 2.35, "polarisation_of_plasmon_and_onset": "none, as they are those of the mean ε", "lowest_plasmon_eV": 20.26, "interband_onset_eV": null, "reflectance_percent": {"450 nm": 39, "550 nm": 37, "633 nm": 31, "650 nm": 31}, "permittivity_at_633_nm": {"ε1": 5.6, "ε2": 7.6}, "dip_in_reflectance": {"wavelength_nm": 650, "reflectance_percent": 30}, "interband_ε2": {"0.5 eV": 46, "0.75 eV": 44, "1 eV": 29, "1.25 eV": 17, "1.5 eV": 12, "2 eV": 8.1, "3 eV": 13, "5 eV": 7.5}, "colour_CIELAB": {"L*": 67, "a*": -2, "b*": -4, "C*": 4}, "sunlight_absorbed_by_an_opaque_piece_percent": 53, "daylight_through_a_10_nm_film_percent": 40, "width_of_hyperbolic_range_eV": 0.0, "absorption_of_a_small_sphere_in_water_um2_per_um3": {"400 to 700 nm": 14, "700 to 1350 nm": 9.9}, "mean_interband_ε2_from_800_to_2500_nm": 29}, "ground_state": {"method": "r²SCAN", "program": "our DFT code", "energy_above_hull_meV_per_atom": 95, "magnetic_order": "none"}, "repeats": [{"of": "a metal's optical spectrum", "report": ["Where the record gives no value, any figure that this repeat has for it isn't a value either.", "Optical spectrum by independent particles, in VASP with r²SCAN, on the structure that r²SCAN relaxed in our DFT code, without local fields or spin–orbit coupling. It takes from our DFT code what the highest bands add to ε₁. The free electrons' damping isn't calculated, but taken as 0.1 eV. VASP smears the transitions by 0.25 eV, against 0.1 in our DFT code, so more of the lowest ones' absorption can show at 0.5 eV.", "The free electrons' plasma energy is 2.50 eV (2.6 across c and 2.4 along c). The mean ε₁ first rises through zero at 0.58 eV, but with an ε₂ of 47 that is too damped to count as a plasmon. The lowest zero that is sharp, or has little loss, is the plasmon at 20.24 eV.", "The transitions between bands give a mean ε₂ of 48 at 0.5 eV, 29 at 1 eV, 8.8 at 2 eV, 13 at 3 eV and 7.5 at 5 eV. Up to 8 eV, it has a peak of 13 at 3.1 eV. It is already over 1 at 0.3 eV, the lowest energy that is looked at, so no onset is given. A clear window, in which it stays under 1 just above the plasmon, is looked for only where the plasmon lies under 5 eV.", "At 633 nm (1.96 eV) the mean ε is 4.9 + 8.7i, which carries no surface plasmon at this wavelength, so that the quality −ε₁/ε₂ counts as 0, and a flat surface reflects 34%, as a mean over polarisations. By axis it reflects 35% across c and 31% along c, a contrast of 4 points.", "It reflects 39% at 450 nm, 36% at 550 nm and 34% at 650 nm, with a dip to 34% at 633 nm. In daylight that is a lightness L* of 67, with a* = −1 (red is positive and green negative) and b* = −4 (yellow is positive and blue negative), for a chroma of 4.", "An opaque piece absorbs 54% of sunlight (AM1.5G), and a free film 10 nm thick, with its ε averaged over directions, would pass 40% of daylight.", "A sphere of it in water, far smaller than the wavelength, has a cross-section for absorption, in μm² for each μm³, of 14 from 400 to 700 nm and 9.4 from 700 to 1350 nm, as means over photon energy. Between 0.5 and 5 eV its most prominent peak is at 1.70 eV, where it is 14 and ε is 2.1 + 7.4i for the polarisation that absorbs most. By 5 eV it has risen further, to 49. The sphere's plasmon needs ε₁ near −3.5 and a small ε₂.", "From 800 to 2500 nm the transitions between bands give a mean ε₂ of 28. Within that range their ε₂ is 48 at 0.5 eV, 38 at 0.75 eV, 29 at 1 eV, 18 at 1.25 eV and 12 at 1.5 eV.", "From 5.74 eV to 7.03 eV, ε₁ is negative for one polarisation and positive for another, and that is the widest of several such stretches. But to count as hyperbolic it has to be larger in size than ε₂ in both, and no such range is 0.05 eV wide. Within that stretch it comes nearest at 6.91 eV, where ε is −0.37 + 5.6i across c and 0.47 + 7.0i along c.", "These values are from the mean of the spectra on several k-meshes, whose plasma energies are 2.4, 2.5 and 2.6 eV."]}], "notes_on_the_results": {"notes": ["The free electrons' plasma energy is 2.52 eV (2.6 across c and 2.3 along c). The mean ε₁ first rises through zero at 0.44 eV, but with an ε₂ of 53 that is too damped to count as a plasmon. The lowest zero that is sharp, or has little loss, is the plasmon at 20.26 eV.", "Up to 8 eV, the mean ε₂ of the transitions between bands has a local peak of 14 at 3.2 eV. It is already over 1 at 0.3 eV, the lowest energy that is looked at, so no onset is given. A clear window, in which it stays under 1 just above the plasmon, is looked for only where the plasmon lies under 5 eV.", "At 633 nm, depending on the polarisation, it reflects 32% across c and 29% along c, a contrast of 3 points.", "Between 0.5 and 5 eV, a small sphere of it in water absorbs with its most prominent peak at 1.74 eV, where its cross-section for each volume is 16 μm² per μm³ and ε is 2.0 + 6.9i for the polarisation that absorbs most. By 5 eV that cross-section has risen further, to 48. The sphere's plasmon needs ε₁ near −3.5 and a small ε₂.", "From 3.46 eV to 4.14 eV, ε₁ is negative for one polarisation and positive for another, and that is the widest of several such stretches. But to count as hyperbolic it has to be larger in size than ε₂ in both, and no such range is 0.05 eV wide. Within that stretch it comes nearest at 3.64 eV, where ε is −0.87 + 12i across c and 1.0 + 6.9i along c."]}, "run_times": {"this_property": ["Our DFT code, r²SCAN single point with independent-particle optics (12 atoms, 252 k-points, 63-point k-mesh for the optics, 156 bands, k·p interpolation between the k-points): 84 s on 4 vCPUs (AMD EPYC)."]}}